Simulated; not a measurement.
{"formula": "Mg2Pd9Bi", "space_group": "P4/mmm", "property": "Bader charges", "method": {"name": "r²SCAN, with Bader's analysis of the density", "program": "our DFT code", "known_error": "In our tests on over 100 crystals, our DFT code's and VASP's mean charges of an element differed by 0.01 e in the median, and by about 0.3 e at most, in perchlorates, where our DFT code's match a calculation with all the electrons."}, "notes": ["Sites are numbered by element in the order of the structure's list, and are given only where an element's atoms differ by 0.05 e or more.", "A Bader charge is not an oxidation state: in a salt it's usually smaller, and in an alloy it also counts how the atoms share the space.", "Our own script averages the atoms' charges, and gives any maximum of the density on a bond between two like atoms of a non-metal or metalloid to those atoms.", "Electrons between the atoms, as in an electride, count as an atom's unless the density has a maximum there.", "The values leave out spin–orbit coupling."], "structure": {"cell": {"a": 3.993, "c": 11.938}, "sites": [["Mg", "2g", 0, 0, 0.3403], ["Pd", "1c", 0.5, 0.5, 0], ["Pd", "2e", 0, 0.5, 0.5], ["Pd", "2h", 0.5, 0.5, 0.3379], ["Pd", "4i", 0, 0.5, 0.1764], ["Bi", "1a", 0, 0, 0]], "relaxed_in": "r²SCAN", "starting_structure": "a calculated one from the Alexandria database"}, "values": {"mean_charges_e": {"Mg": 1.62, "Pd": -0.44, "Bi": 0.72}, "charges_of_unlike_sites_e": {"Pd1": -0.26, "Pd2": -0.57, "Pd3": -0.5, "Pd4": -0.39}, "mean_basin_volumes_Å3": {"Mg": 5.4, "Pd": 17.9, "Bi": 18.2}}, "ground_state": {"method": "r²SCAN", "program": "our DFT code", "energy_above_hull_meV_per_atom": 11, "magnetic_order": "none"}, "run_times": {"this_property": ["Our DFT code, r²SCAN single point with Bader charges (12 atoms, 486 k-points): 34 s on 4 vCPUs (AMD EPYC)."]}}